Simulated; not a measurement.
{"formula": "AlSiPo", "space_group": "R-3m", "property": "effective masses", "method": {"name": "r²SCAN+rVV10 without spin–orbit coupling or phonons, as the bare bands' conductivity masses, averaged over each edge's carriers at 300 K", "program": "The DFT code and BoltzTraP2 26.3.1", "known_error": "Without spin–orbit coupling, masses in compounds of Tl, Pb, Bi, Po or At can be far off, and in our tests on two lead chalcogenides were about four times the measured ones or more."}, "notes": ["A carrier's mass is the harmonic mean over directions.", "The distance to the next band is the least at one k-point, among the states within 0.1 eV of the edge.", "Spin–orbit coupling on its heavy atoms can change the masses markedly.", "Coordinates of k are in the reciprocal axes of the conventional cell.", "The remaining notes are on the crystal's structure and ground state.", "Nearly all the compounds of Po from which the hull is built are copies of like elements' compounds, so a missing competing phase is likelier than usual.", "The ground state's two gaps alone don't show whether spin–orbit coupling has inverted the bands.", "Without spin–orbit coupling, the gap in r²SCAN+rVV10 of a compound of Pb, Bi or Po can be far wider than the real one, as it is in PbTe and Bi₂Te₃.", "With spin–orbit coupling a gap in r²SCAN+rVV10 is usually too narrow, unless the bands are inverted, so it needn't be nearer the real one than the gap without."], "structure": {"cell": {"a": 4.064, "c": 35.884}, "sites": [["Al", "6c", 0, 0, 0.2443], ["Si", "6c", 0, 0, 0.1766], ["Po", "6c", 0, 0, 0.3835]], "relaxed_in": "r²SCAN+rVV10", "starting_structure": "a guess, made by putting other elements into another crystal's structure, with its cell estimated from like compounds, by learned potentials and a fit to DFT's volumes"}, "values": {"electron_mass_mₑ": 0.52, "electron_masses_by_direction_mₑ": {"in the ab plane": 0.5, "along c": 0.57}, "electron_density_of_states_mass_mₑ": 1.9, "effective_density_of_conduction_states_at_300_K_per_cm3": 6.5e+19, "conduction_bottom_at": "near k = (0, 0.49, 1.33)", "distance_to_the_next_conduction_band_eV": 0.02, "hole_mass_mₑ": 0.3, "hole_masses_by_direction_mₑ": {"in the ab plane": 0.94, "along c": 0.13}, "hole_density_of_states_mass_mₑ": 0.46, "effective_density_of_valence_states_at_300_K_per_cm3": 7.8e+18, "valence_top_at": "zone-boundary point k = (0, 0, 1.5)", "distance_to_the_next_valence_band_eV": 0.57}, "ground_state": {"method": "r²SCAN+rVV10", "program": "dft", "energy_above_hull_meV_per_atom": 34, "magnetic_order": "none"}, "run_times": {"this_property": ["r²SCAN+rVV10 single point with band energies, 2 runs (6 atoms, 64 k-points): 8 s (bands at 1 k-point) and 15 s (bands at 48 k-points) on 4 vCPUs (Intel Xeon).", "r²SCAN+rVV10 single point with band energies, 5 runs (6 atoms, 64 k-points): from 5 s (bands at 210 k-points) to 21 s (bands at 320 k-points) on 16 vCPUs (Intel Xeon), summing to 57 s.", "BoltzTraP2, band interpolation and Boltzmann transport (6 atoms, 4 bands, 729 irreducible k-points): 32 s on 4 vCPUs (AMD EPYC).", "Together these used 19 vCPU-minutes."]}}